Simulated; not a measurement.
{"formula": "VWMo", "space_group": "I4mm", "property": "orbital make-up of the electronic states", "method": {"name": "r²SCAN, with Löwdin's projections of the states", "program": "our DFT code", "known_error": "In our tests on 61 crystals, our DFT code and VASP agreed within 0.05 eV on a centre and 1 point on a share nine times in ten, but another choice of orbitals often changes a share by 10 to 60% of itself, and typically moves a centre by 0.1 eV, or by 0.3 for an early metal's d and 0.7 for a metal's p."}, "notes": ["Our DFT code projects the states on free atoms' orbitals, made orthogonal by Löwdin's method, and our own script averages over energy, so counts and shares are approximate.", "A shell's centre is the mean energy of the middle 80% of its filled states, over all its element's atoms, and its marks are the means around their 10% and 90% points. Its count includes its share of the bonds, so a formally empty shell has one too.", "Energies are from the Fermi level, and states are counted down to −17 eV. A shell may have gaps between its marks, so its centre is a mean and needn't be a level. Weight in a distant band can pull a mark far out, and the centre too.", "Densities of states are of both spins, and are converged to about 5%, except beside narrow peaks and in dips. Those at the Fermi level are averaged over about 0.1 eV, so beside a steep edge they take in its tail.", "The rest of the states lies in shells that aren't named, such as most elements' outer s, or in no orbital, as between the atoms. Most metals' empty p shells aren't projected on, so their neighbours' counts and shares take in part of that weight.", "These states are calculated without spin–orbit coupling, which would split W 5d."], "values": {"filled_shells": {"V 3d": {"electrons_per_atom": 3.9, "centre_eV": -1.78, "lower_mark_eV": -3.9, "upper_mark_eV": -0.5}, "W 5d": {"electrons_per_atom": 4.9, "centre_eV": -2.52, "lower_mark_eV": -4.4, "upper_mark_eV": -0.8}, "Mo 4d": {"electrons_per_atom": 5.3, "centre_eV": -2.46, "lower_mark_eV": -4.4, "upper_mark_eV": -0.8}}, "states_at_the_fermi_level_per_eV_per_atom": 0.38, "mean_states_per_eV_per_atom_in_ranges_from_the_fermi_level": {"−1.5 to 0 eV": 1.16, "−0.3 to 0 eV": 0.48, "0 to 0.3 eV": 0.43, "0 to 1.5 eV": 0.61}, "shares_at_the_fermi_level_percent": {"V 3d": 35, "W 5d": 20, "Mo 4d": 20, "the rest": 25}, "states_at_the_fermi_level_per_eV_per_atom_of_its_element": {"V 3d": 0.4, "W 5d": 0.23, "Mo 4d": 0.23}}, "structure": {"cell": {"a": 3.098, "c": 9.276}, "sites": [["V", "2a", 0, 0, 0], ["W", "2a", 0, 0, 0.3335], ["Mo", "2a", 0, 0, 0.6639]], "relaxed_in": "r²SCAN", "starting_structure": "a calculated one from the Open Quantum Materials Database"}, "ground_state": {"method": "r²SCAN", "program": "our DFT code", "energy_above_hull_meV_per_atom": 0, "magnetic_order": "none"}, "notes_on_the_results": {"notes": ["Within 1.5 eV of the Fermi level the density of states, per eV and atom and averaged over about 0.1 eV, is highest (1.77) at −1.05 eV. It stays above half of that from −2.43 to −0.43 eV, which reaches beyond those 1.5 eV. Within 1.5 eV of the Fermi level it is lowest (0.38) at the Fermi level."]}, "run_times": {"this_property": ["Our DFT code, r²SCAN single point with density of states (3 atoms, 12×12×12 k-mesh, 22×22×22 k-mesh for the density of states): 44 s on 4 vCPUs (AMD EPYC)."]}}